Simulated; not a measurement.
{"formula": "Sc3SnCN", "space_group": "P-3m1", "property": "relaxed structure and formation energy", "method": {"name": "r²SCAN", "program": "dft", "known_error": "On alloys and other crystals with few anions or none in our tests, it missed measured formation enthalpies by 0.05 eV per atom and volumes by 1.5% on average. Its competing phases and elements may have used any of our builds. Put on one zero, their energies agreed within 0.13 meV per atom in nine of ten, but about one magnetic run in fifty ended in another state."}, "notes": ["A learned potential took the relaxation's first steps, and DFT finished it. No distortion of lower symmetry was looked for, except any that an order of spins or orbitals brings, so the crystal may be unstable against one.", "The values with spin–orbit coupling rest on a further run, with no atom moved and the spins started along c. All the others leave it out.", "The hull is built from a list of measured and predicted phases of these elements, in the same method. Most of those were relaxed by a learned potential and then loosely by DFT, which in a few left the potential's cell as it was.", "In our tests the cohesive energies of 22 transition metals missed by 0.4 eV per atom on average, and a compound carries its elements' errors in proportion.", "The states at the Fermi level are averaged over about 0.1 eV.", "A label such as Sc1 counts that element's sites, in the structure's order.", "Our list of phases has no other structure of this formula, so none was compared."], "caution": "Some of these results are doubtful; see the notes after them.", "structure": {"cell": {"a": 3.298, "c": 20.179}, "sites": [["Sc", "1a", 0, 0, 0], ["Sc", "1b", 0, 0, 0.5], ["Sc", "2d", "1/3", "2/3", 0.1213], ["Sc", "2d", "1/3", "2/3", 0.3739], ["Sn", "2c", 0, 0, 0.2438], ["C", "2d", "1/3", "2/3", 0.5715], ["N", "2d", "1/3", "2/3", 0.9343]], "relaxed_in": "r²SCAN", "before_relaxation": {"source": "a calculated one from the Open Quantum Materials Database", "space_group": "P-3m1", "cell": {"a": 3.294, "c": 20.189}, "sites": [["Sc", "1a", 0, 0, 0], ["Sc", "1b", 0, 0, 0.5], ["Sc", "2d", "1/3", "2/3", 0.1217], ["Sc", "2d", "1/3", "2/3", 0.3735], ["Sn", "2c", 0, 0, 0.2446], ["C", "2d", "1/3", "2/3", 0.5711], ["N", "2d", "1/3", "2/3", 0.9338]]}}, "values": {"formation_energy_eV_per_atom": -1.17, "energy_above_hull_meV_per_atom": 80, "cohesive_energy_eV_per_atom": 5.79, "band_gap_eV": 0.0, "states_at_fermi_level_per_eV_per_atom": 0.33, "unenhanced_sommerfeld_coefficient_mJ_per_K2_per_mol_of_atoms": 0.78, "density_g_per_cm3": 4.88, "volume_Å3_per_atom": 15.84, "magnetic_order": "ferromagnetic", "kind_of_order_is_decided_in_this_method": false, "net_moment_μB_per_formula_unit": 0.16, "formation_energy_with_spin_orbit_eV_per_atom": -1.17, "band_gap_with_spin_orbit_eV": 0.0, "states_at_fermi_level_with_spin_orbit_per_eV_per_atom": 0.33, "dimensions_of_bonding": 3, "is_polar": false, "nearest_neighbours_Å": {"Sc–C": 2.2, "Sc–N": 2.21, "Sc–Sn": 3.12}, "neighbours": {"Sc1": "6 N at 2.32 Å and 12 Sc (6 at 3.10 and 6 at 3.30 Å) [ScN₆ octahedron]", "Sc2": "6 C at 2.39 Å and 12 Sc (6 at 3.18 and 6 at 3.30 Å) [ScC₆ octahedron]", "Sc3": "3 N at 2.21 Å, 9 Sc (3 at 3.10 and 6 at 3.30 Å) and 3 Sn at 3.12 Å", "Sc4": "3 C at 2.20 Å, 9 Sc (3 at 3.18 and 6 at 3.30 Å) and 3 Sn at 3.24 Å", "Sn": "6 Sc (3 at 3.12 and 3 at 3.24 Å) and 6 Sn at 3.30 Å [anticuboctahedron]", "C": "6 Sc (3 at 2.20 and 3 at 2.39 Å) [CSc₆ octahedron, angles 87 to 97°]", "N": "6 Sc (3 at 2.21 and 3 at 2.32 Å) [NSc₆ octahedron, angles 86 to 97°]"}, "lowest_mixture_of_other_formulas": [{"formula": "Sc2SnC", "space_group": "P6_3/mmc", "share_of_atoms": 0.667, "formation_energy_eV_per_atom": -0.786, "structure_is_from": "OQMD"}, {"formula": "ScN", "space_group": "Fm-3m", "share_of_atoms": 0.333, "formation_energy_eV_per_atom": -2.18, "structure_is_from": "the Materials Project"}], "energy_above_that_mixture_meV_per_atom": 80}, "notes_on_the_results": {"notes": ["Through its 0 to 6 C and 0 to 6 N, each Sc shares edges with 3 to 12 Sc, and corners with 6 to 9 Sc (Sc–N/C–Sc 97 to 176°). That count leaves out Sn.", "The formation energy is relative to hcp Sc (ferromagnetic in r²SCAN, unlike the real metal; the moments lower that metal by about 40 meV per Sc atom), grey Sn, graphite and N₂ molecules.", "The magnetic order is undecided, since no order with opposed spins was tried. DFT often gives a metal weak moments that the real one lacks, so this one's may not be real."]}, "run_times": {"relaxation_and_ground_state": ["The learned potential PET-MAD, first guess at the structure, which DFT may not use (12 atoms): 17 s on 4 vCPUs (AMD EPYC).", "r²SCAN single point, 5 runs (12 atoms): from 9 s (225 k-points, light settings) to 23 s (225 k-points, spin-polarised, light settings) on 4 vCPUs, summing to 92 s.", "r²SCAN single point (12 atoms, 450 k-points, spin-polarised): 15 s on 16 vCPUs (AMD EPYC).", "r²SCAN relaxation (12 atoms, 242 k-points, spin-polarised, 6 steps): 15 s on 16 vCPUs (AMD EPYC).", "r²SCAN single point with band energies (12 atoms, 450 k-points, bands at 172 k-points, spin-polarised): 24 s on 16 vCPUs (AMD EPYC).", "r²SCAN single point with density of states (12 atoms, 144 k-points, 1,152-point k-mesh for the density of states, spin-polarised): 16 s on 16 vCPUs (AMD EPYC).", "r²SCAN+SOC single point with density of states (12 atoms, 144 k-points, 1,152-point k-mesh for the density of states): 33 s on 16 vCPUs (AMD EPYC).", "Together these used 35 vCPU-minutes."]}}